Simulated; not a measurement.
{"formula": "C8H5ClIN3", "space_group": "Pna2_1", "property": "relaxed structure and formation energy", "method": {"name": "r²SCAN+rVV10", "program": "dft", "known_error": "On molecular and organic crystals with hydrogen in our tests, none with a Hubbard U, it put 14 formation energies 0.1 eV per atom below their measured enthalpies, and made volumes 5% too small, on average. Its competing phases and elements may have used any of our builds. Put on one zero, their energies agreed within 0.13 meV per atom in nine of ten, but about one magnetic run in fifty ended in another state."}, "notes": ["The values with spin–orbit coupling rest on a further run, with no atom moved. All the others leave it out.", "The hull is built from a list of measured and predicted phases of these elements, in the same method. Most of those were relaxed by a learned potential and then loosely by DFT, which in a few left the potential's cell as it was.", "The formation energy leaves out zero-point energy, which matters with so much hydrogen.", "The cohesive energy is relative to free atoms, and not to free molecules.", "An organic compound can lie far above the hull and still keep, since its bonds change only over high barriers.", "The groups are judged by their atoms' distances, and leave out bonds to metals.", "A label such as C1 counts that element's sites, in the structure's order.", "The formation energy is relative to graphite, H₂ molecules, N₂ molecules, solid I₂ and Cl₂ molecules.", "Our list of phases has no other structure of this formula, so none was compared.", "In a crystal of molecules, the gap in r²SCAN+rVV10 was typically 35 to 45% narrower than by G₀W₀ in our tests."], "structure": {"cell": {"a": 17.055, "b": 4.145, "c": 13.16}, "sites": [["C", "4a", 0.0227, 0.0429, 0], ["C", "4a", 0.049, 0.118, 0.098], ["C", "4a", 0.1818, 0.5368, 0.9498], ["C", "4a", 0.1927, 0.5512, 0.845], ["C", "4a", 0.1918, 0.3806, 0.3721], ["C", "4a", 0.2055, 0.365, 0.476], ["C", "4a", 0.2318, 0.6959, 0.0165], ["C", "4a", 0.2438, 0.2233, 0.3074], ["H", "4a", 0.0257, 0.1066, 0.4761], ["H", "4a", 0.1423, 0.5142, 0.3423], ["H", "4a", 0.1531, 0.426, 0.7945], ["H", "4a", 0.2224, 0.6837, 0.0976], ["H", "4a", 0.2338, 0.2333, 0.2261], ["N", "4a", 0.0684, 0.1942, 0.9337], ["N", "4a", 0.1108, 0.313, 0.0911], ["N", "4a", 0.12, 0.352, 0.991], ["I", "4a", 0.0008, 0.9729, 0.2342], ["Cl", "4a", 0.1421, 0.5568, 0.5598]], "relaxed_in": "r²SCAN+rVV10", "before_relaxation": {"source": "a measured one from the Crystallography Open Database", "space_group": "Pna2_1", "cell": {"a": 17.169, "b": 4.206, "c": 13.255}, "sites": [["C", "4a", 0.024, 0.0481, 0], ["C", "4a", 0.05, 0.1181, 0.0952], ["C", "4a", 0.1823, 0.5291, 0.9489], ["C", "4a", 0.1923, 0.5438, 0.8444], ["C", "4a", 0.1934, 0.3655, 0.3704], ["C", "4a", 0.2063, 0.3507, 0.4727], ["C", "4a", 0.2321, 0.6841, 0.0144], ["C", "4a", 0.2449, 0.2146, 0.3073], ["H", "4a", 0.0193, 0.0845, 0.4848], ["H", "4a", 0.1499, 0.4777, 0.344], ["H", "4a", 0.157, 0.4398, 0.8001], ["H", "4a", 0.2243, 0.6765, 0.0853], ["H", "4a", 0.2372, 0.2275, 0.2365], ["N", "4a", 0.0684, 0.194, 0.9323], ["N", "4a", 0.1114, 0.3072, 0.0893], ["N", "4a", 0.1203, 0.3465, 0.9895], ["I", "4a", 0.0027, 0.9741, 0.2312], ["Cl", "4a", 0.1426, 0.5407, 0.556]]}}, "values": {"formation_energy_eV_per_atom": 0.103, "energy_above_hull_meV_per_atom": 386, "cohesive_energy_eV_per_atom": 4.93, "band_gap_eV": 3.23, "gap_is_direct": false, "least_direct_gap_eV": 3.28, "density_g_per_cm3": 2.18, "volume_Å3_per_atom": 12.92, "magnetic_order": "none", "formation_energy_with_spin_orbit_eV_per_atom": 0.104, "band_gap_with_spin_orbit_eV": 3.21, "least_direct_gap_with_spin_orbit_eV": 3.21, "covalent_groups_of_non_metals_per_formula_unit": {"C8H5ClIN3": 1}, "dimensions_of_bonding": 0, "is_polar": true, "nearest_neighbours_Å": {"C–H": 1.08, "C–N": 1.33, "N–N": 1.33, "C–C": 1.39, "C–Cl": 1.74, "C–I": 2.06}, "neighbours": {"C1": "1 H at 1.08 Å, 1 N at 1.33 Å and 1 C at 1.40 Å (N–C–C 108°)", "C2": "1 N at 1.33 Å, 1 C at 1.40 Å (N–C–C 109°) and 1 I at 2.06 Å", "C3": "2 C at 1.39 Å and 1 N at 1.41 Å", "C4, C5, C7 and C8": "1 H at 1.08 Å and 2 C at 1.39 Å (C–C–C 118 to 121°)", "C6": "2 C at 1.39 Å (122° apart) and 1 Cl at 1.74 Å", "H1, H2, H3, H4 and H5": "1 C at 1.08 Å", "N1 and N2": "1 C at 1.33 Å and 1 N at 1.33 to 1.34 Å (C–N–N 104°)", "N3": "2 N at 1.33 and 1.34 Å and 1 C at 1.41 Å", "I": "1 C at 2.06 Å", "Cl": "1 C at 1.74 Å"}, "lowest_mixture_of_other_formulas": [{"formula": "C", "share_of_atoms": 0.444}, {"formula": "NH4Cl", "space_group": "P-43m", "share_of_atoms": 0.333, "formation_energy_eV_per_atom": -0.706, "structure_is_from": "the Materials Project"}, {"formula": "NH4I3", "space_group": "Pnma", "share_of_atoms": 0.111, "formation_energy_eV_per_atom": -0.387, "structure_is_from": "the Materials Project"}, {"formula": "N2", "space_group": "P4_2/mnm", "share_of_atoms": 0.097, "formation_energy_eV_per_atom": -0.047, "structure_is_from": "the Materials Project"}, {"formula": "I2", "share_of_atoms": 0.014}], "energy_above_that_mixture_meV_per_atom": 386}, "measured": ["Measured at 150 K: a = 17.169 Å, b = 4.206 Å and c = 13.255 Å (Chevallier et al., Organic & biomolecular chemistry, 2012; COD 7152395). The relaxed volume is 2.8% smaller. In the measured cell, the relaxed fractional coordinates put every atom but H within 0.08 Å of its measured place, and every H within 0.21 Å. A measured place of H is often rough, above all where it was found with X-rays, which hardly see H and put it too near the atom that it is bonded to. One C atom's nearest C in the measured crystal lies at 1.37 Å, and in the relaxed one those two lie 1.40 Å apart. Either the calculation or the measurement may be at fault, since published coordinates are often much less sure than the cell."], "notes_on_the_results": {"notes": ["DFT reaches this structure both by itself and after a learned potential has taken the relaxation's first steps. No distortion of lower symmetry was looked for, except any that an order of spins or orbitals brings, so the crystal may be unstable against one.", "The strongest bonds, judged by their lengths, form separate C₈H₅N₃ICl groups, and the shortest contact between those is H–H at 2.53 Å. Between atoms other than H it is N–I at 2.96 Å.", "No moments survive from a start with parallel spins.", "The band gap is indirect, from the zone-boundary point k = (0, 0.5, 0) to Γ. The least direct gap lies at Γ. Here k is in the reciprocal axes of the conventional cell."]}, "run_times": {"relaxation_and_ground_state": ["The learned potential PET-MAD, first guess at the structure, which DFT may not use (72 atoms): 45 s on 4 vCPUs (AMD EPYC).", "r²SCAN+rVV10 single point, 3 runs (72 atoms): from 6 s (8 k-points) to 31 s (12 k-points, spin-polarised) on 16 vCPUs, summing to 51 s.", "r²SCAN+rVV10 relaxation, 5 runs (72 atoms): from 17 s (8 k-points, 8 steps) to 75 s (12 k-points, 13 steps) on 16 vCPUs, summing to 3.5 min.", "r²SCAN+rVV10 single point with band energies, 3 runs (72 atoms, 12 k-points): from 14 s (bands at 6 k-points) to 38 s (bands at 14 k-points) on 16 vCPUs, summing to 70 s.", "r²SCAN+rVV10+SOC single point with band energies (72 atoms, 8 k-points, bands at 12 k-points): 1.9 min on 16 vCPUs (Intel Xeon).", "Together these used 2.0 vCPU-hours."]}}